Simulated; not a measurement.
{"formula": "Cu2WS4", "space_group": "I-42m", "property": "doping limits", "method": {"name": "r²SCAN+rVV10 supercells of the charged native defects, at one k-point, corrected for their size, and set against HSE06's band edges", "program": "VASP 6.6.1, with our DFT code for the band edges and the permittivity, and pydefect 0.10.1 for the correction", "known_error": "Where two crystals' limits differed by 0.75 eV or more, the one with the lower value had reached the higher measured carrier density in 26 of 26 p-type pairs, mostly against three oxides, and 36 of 47 n-type ones, and in wide gaps the limits can be too hopeful by 0.7 eV or more."}, "notes": ["The limits are from vacancies of Cu, W and S; interstitial Cu, W and S; the antisites S on Cu, S on W, Cu on S, W on S, W on Cu and Cu on W. Net charges are in brackets, with any spin. With its electrons paired, each is taken at its usual charges, or, if it has none, at growing charges of both signs, up to one that is too great for it, and beyond 4 only as far as its ions' full charges lead. Unpaired electrons are tried where one of those states has a level for them. A listed state needn't be the defect's stable one anywhere in the gap, and at a high charge may include carriers that the host traps beside it. The supercell has 56 atoms, and its images lie 10.8 Å apart. There, at one mean-value k-point, away from Γ, VASP relaxed 79 defect structures with PBEsol, and then, with r²SCAN+rVV10, each defect's best at each charge that it held. A relaxation stops, often at its first step in the second functional, once it is predicted to gain under 4 meV more in the first or 8 meV in the second, and that gain is counted. One that runs out of steps may have up to 50 meV left. The size correction (after Kumagai and Oba) uses a static permittivity of 5.0 to 7.5 by axis.", "A limit is the Fermi level at which the first of these native defects costs nothing, and says nothing of whether a dopant dissolves or is shallow.", "The remaining notes are on the crystal's structure and ground state.", "r²SCAN+rVV10 puts Cu's and Ag's filled d levels too high, so such a compound's gap is typically 0.6 to 1.1 eV too narrow, and can close."], "structure": {"cell": {"a": 5.393, "c": 10.119}, "sites": [["Cu", "4c", 0, 0.5, 0], ["W", "2a", 0, 0, 0], ["S", "8i", 0.239, 0.239, 0.1274]], "relaxed_in": "r²SCAN+rVV10", "starting_structure": "a measured one from the Crystallography Open Database"}, "values": {"host_band_gap_eV": 2.33, "p_type_limit_above_valence_band_eV": -0.05, "n_type_limit_below_conduction_band_eV": 0.17, "growth_for_these_limits": "the best for each doping"}, "ground_state": {"method": "r²SCAN+rVV10", "program": "our DFT code", "energy_above_hull_meV_per_atom": 39, "magnetic_order": "none"}, "repeats": [{"of": "the study of doping limits", "report": ["With r²SCAN+rVV10, our DFT code recomputed the defects that set a limit in VASP, or come within 0.15 eV of that, on VASP's structures, with its own PAW files and elemental energies. The conditions of growth, the permittivity and HSE06's shift of the band edges weren't recomputed. Our DFT code's orbitals weren't examined, so VASP's runs decide which states count, and which of them move with a band edge. VASP's values are in brackets. Counted from its band edge into the gap, the p-type limit is −0.05 eV (−0.05) and the n-type limit is 0.21 eV (0.17)."], "run_times": {"this_calculation": ["Our DFT code, r²SCAN+rVV10 single point, 3 runs (1 k-point): from 15 s (55 atoms, charged cell) to 24 s (57 atoms, charged cell) on 4 vCPUs (AMD EPYC), summing to 62 s.", "pydefect, finite-size charge corrections, 2 runs: 2 s each on 4 vCPUs (AMD EPYC).", "Our DFT code, r²SCAN+rVV10 single point with band energies (7 atoms, 147 k-points, bands at 4 k-points): 7 s on 4 vCPUs (AMD EPYC).", "Together these used 4.9 vCPU-minutes."]}}], "notes_on_the_results": {"notes": ["Aligned by the mean electrostatic potential, HSE06's valence-band top lies 0.50 eV below r²SCAN+rVV10's, and its conduction-band bottom 0.23 eV above r²SCAN+rVV10's, whose gap is 1.60 eV with the supercell's settings. These values leave out spin–orbit coupling, which narrows the ground state's gap by 0.02 eV. The chemical potentials are bounded by the crystal's competing phases, calculated in our DFT code with r²SCAN+rVV10 at 0 K. Any lower form of its own formula is ignored. These energies put the crystal 39 meV per atom above its competing phases of other formulas, so it is taken as level with them, which narrows the chemical potentials' range or fixes them.", "p-type limit: −0.05 eV, counted from the valence-band top into the gap, and so inside the band. Only with the Fermi level there would interstitial Cu (+) cost nothing. By HSE06's edges that is too near the edge to tell whether p-type doping is hindered. This is with chemical potentials, counted from the elements at 0 K, of −0.52 eV for Cu, −2.63 eV for W and −0.06 eV for S, in equilibrium with solid WS₂ from the Materials Project, solid CuS from our own calculations and solid CuS₂ from the Materials Project. The limit depends on how stable solid CuS really is, for which only a predicted structure was used.", "In that growth, with the Fermi level at the valence-band top, the formation energies, in the order in which the donors would pin it, are 0.05 eV for interstitial Cu (+), 7.05 eV for interstitial W (5+, spin 1/2), 5.77 eV for interstitial W (4+), 1.52 eV for S on Cu (+), 5.26 eV for interstitial W (3+, spin 1/2), 7.08 eV for W on S (3+, spin 1/2), 2.56 eV for W on Cu (+), 2.96 eV for the S vacancy (+, spin 1/2), 3.13 eV for Cu on S (+), 6.94 eV for W on S (2+, spin 1) and 7.54 eV for W on S (+, spin 3/2). Where a defect costs more at a greater charge, by these energies it never takes that charge with the Fermi level in the gap. For W on S (4+) there is only a rough estimate from PBEsol, by which it would pin the Fermi level later. Interstitial Cu (+) has 3 S at 2.29 Å and 2 Cu at 2.57 Å.", "n-type limit: 0.17 eV, counted from the conduction-band bottom into the gap. With the Fermi level there, the Cu vacancy (−) costs nothing. By HSE06's edges that is too near the edge to tell whether n-type doping is hindered. This is with chemical potentials, counted from the elements at 0 K, of −0.17 eV for Cu, −1.93 eV for W and −0.41 eV for S, in equilibrium with solid WS₂ from the Materials Project, solid CuS from our own calculations and solid Cu₃S₂ (structure by analogy). The limit depends on how stable solid CuS and solid Cu₃S₂ really are, for which only a predicted structure was used.", "In that growth, with the Fermi level at the conduction-band bottom, the formation energies, in the order in which the acceptors would pin it, are −0.17 eV for the Cu vacancy (−), 2.32 eV for Cu on W (3−, spin 1), 1.65 eV for Cu on W (2−, spin 3/2), 3.68 eV for Cu on W (4−, spin 1/2), 4.93 eV for Cu on W (5−), 4.20 eV for the W vacancy (4−), 3.22 eV for the W vacancy (3−, spin 1/2), 5.41 eV for S on W (4−), 6.86 eV for the W vacancy (5−, spin 1/2), 2.77 eV for interstitial S (2−), 8.78 eV for the W vacancy (6−), 3.30 eV for S on W (2−), 4.97 eV for Cu on S (3−), 1.84 eV for interstitial S (−, spin 1/2), 3.87 eV for the S vacancy (2−), 4.05 eV for Cu on S (2−, spin 1/2), 7.64 eV for W on S (3−, spin 1/2), 2.96 eV for the S vacancy (−, spin 1/2), 3.27 eV for S on W (−, spin 1/2), 6.86 eV for W on S (2−), 3.43 eV for Cu on S (−) and 6.96 eV for W on S (−, spin 1/2). Where a defect costs more at a greater charge, by these energies it never takes that charge with the Fermi level in the gap. Around the Cu vacancy (−), its 4 nearest S (at first 2.30 Å away) move by under 0.05 Å on average, and its 2 nearest W (at first 2.70 Å away) move by under 0.05 Å on average.", "The S vacancy (2+), interstitial W (6+), S on Cu (3+), S on Cu (2+), S on W (2+), S on W (+), Cu on S (3+), W on S (6+), W on Cu (5+), W on Cu (3+), W on Cu (2+) and W on Cu (4+) are left out, since each doesn't hold that charge here, and takes electrons from the valence band or from distant atoms. S on W (6−), S on W (3−), S on W (5−) and W on S (4−) are left out, since each doesn't hold that charge here, and gives electrons to the conduction band or to distant atoms. Whether a defect holds a charge was tested only in PBEsol or r²SCAN, so a state that is left out might be held with the Fermi level between r²SCAN's band edge and HSE06's. Both limits lie beyond r²SCAN's own band edges, so such a state could pin the Fermi level sooner. A hole or an electron in a wide orbital that is made of a band's own states is taken to move with that band's edge from r²SCAN to HSE06. The formation energies above include that change, which is 0.46 eV for the S vacancy (2−), 0.46 eV for the W vacancy (6−), 0.23 eV for the W vacancy (5−, spin 1/2), 0.46 eV for Cu on S (3−), 0.23 eV for Cu on S (2−, spin 1/2), 0.23 eV for Cu on W (4−, spin 1/2) and 0.23 eV for W on S (3−, spin 1/2)."]}, "run_times": {"this_property": ["Our DFT code, r²SCAN single point, 2 runs (7 atoms): 7 s (75 k-points) and 10 s (245 k-points) on 4 vCPUs (AMD EPYC).", "Our DFT code, r²SCAN single point with band energies, 3 runs (7 atoms, 75 k-points): from 9 s (bands at 12 k-points) to 14 s (bands at 63 k-points) on 4 vCPUs (AMD EPYC), summing to 34 s.", "Our DFT code, HSE06 single point with band energies (7 atoms, 75 k-points, bands at 5 k-points): 45 s on 16 vCPUs (AMD EPYC).", "Our DFT code, r²SCAN single point with band energies (7 atoms, 147 k-points, bands at 4 k-points): 9 s on 4 vCPUs (AMD EPYC).", "Our DFT code, r²SCAN DFPT Γ-point phonons, permittivity and Born charges with their ground state (7 atoms, 5×5×5 k-mesh, further k-points of its own for the field's response): 22 s on 16 vCPUs (AMD EPYC).", "pydefect, finite-size charge corrections, 119 runs: 2 to 3 s each on 4 vCPUs (AMD EPYC), summing to 4.3 min.", "Its runs, timed or not, include those on the perfect crystal, and any on an element, but not those behind its hull of competing phases."]}}